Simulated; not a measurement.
{"formula": "ZnSO4·7H2O", "space_group": "P2_12_12_1", "property": "the elastic constants, and the bulk, shear and Young's moduli", "method": {"name": "small strains, starting from the crystal as relaxed in revTPSS", "program": "VASP 6.6.1", "run_in": "revTPSS", "as_run": ["VASP strained the relaxed crystal, in revTPSS."], "in_general": "The cell is strained slightly along each independent direction, its atoms are relaxed, and the elastic constants are read from the stresses, in the ground state's own method and magnetic order. The moduli are Hill's means for a dense polycrystal at 0 K. They say how a perfect crystal gives at first, and nothing of when it yields or breaks. Our DFT code, VASP or ABINIT gives the forces and stresses, and our own scripts fit the constants to them. Outside our DFT code they also relax the atoms, and they correct VASP's stress for its cutoff.", "caveats": ["The moduli of chains, molecules or separate atoms can depend strongly on how dispersion forces are treated. In our tests on seven such crystals, rVV10 multiplied r²SCAN's bulk modulus by 1.0 to 2.1, most in a noble gas and least in those with hydrogen bonds."]}, "notes": ["VASP strained the relaxed crystal, in revTPSS.", "The moduli of chains, molecules or separate atoms can depend strongly on how dispersion forces are treated. In our tests on seven such crystals, rVV10 multiplied r²SCAN's bulk modulus by 1.0 to 2.1, most in a noble gas and least in those with hydrogen bonds."], "structure": {"cell": {"a": 6.808, "b": 11.989, "c": 12.235}, "sites": [["Zn", "4a", 0.0377, 0.0809, 0.3945], ["H", "4a", -0.015, 0.517, 0.3706], ["H", "4a", 0.0247, 0.8962, 0.5267], ["H", "4a", 0.0294, 0.6367, 0.8919], ["H", "4a", 0.0435, 0.5641, 0.4859], ["H", "4a", 0.1022, 0.266, 0.2795], ["H", "4a", 0.1297, 0.764, 0.1982], ["H", "4a", 0.1021, 0.9044, -0.0047], ["H", "4a", 0.2266, 0.5835, 0.9419], ["H", "4a", 0.1734, 0.7802, 0.9653], ["H", "4a", 0.1993, 0.881, 0.4432], ["H", "4a", 0.1911, 0.4197, 0.7225], ["H", "4a", 0.2012, 0.9188, 0.7273], ["H", "4a", 0.2423, 0.5434, 0.6832], ["H", "4a", 0.2535, 0.9546, 0.2468], ["S", "4a", 0.003, 0.2196, 0.8184], ["O", "4a", -0.0008, 0.2406, 0.3307], ["O", "4a", 0.0132, 0.3443, 0.8215], ["O", "4a", 0.0561, 0.4982, 0.4383], ["O", "4a", 0.0688, 0.1722, 0.9242], ["O", "4a", 0.072, 0.9196, 0.4545], ["O", "4a", 0.111, 0.6311, 0.9582], ["O", "4a", 0.1347, 0.1774, 0.7279], ["O", "4a", 0.2017, 0.6832, 0.7052], ["O", "4a", 0.1902, 0.0292, 0.2453], ["O", "4a", 0.1981, 0.8599, 0.9528], ["O", "4a", 0.2357, 0.5369, 0.168]], "relaxed_in": "revTPSS", "starting_structure": "a measured one from the Crystallography Open Database"}, "values": {"bulk_modulus_in_GPa": 24, "shear_modulus_in_GPa": 11, "Young's_modulus_in_GPa": 30}, "notes_on_the_results": {"notes": ["Elastic constants in GPa (atoms relaxed under strains of about 1%, x along a and y in the plane of a and b): C₁₁ = 38.4, C₁₂ = 18.0, C₁₃ = 17.9, C₂₂ = 39.6, C₂₃ = 16.0, C₃₃ = 32.6, C₄₄ = 11.0, C₅₅ = 10.7, C₆₆ = 17.8.", "A polycrystal, by Hill's mean: bulk modulus 23.7 GPa, shear modulus 11.5 GPa, Young's modulus 29.7 GPa, Poisson's ratio 0.29."]}, "run_times": {"this_calculation": ["The learned potential PET-OMat, finite-difference Hessian to precondition DFT's relaxation, 7 runs (108 atoms): 43 s to 2.2 min each on 4 vCPUs, summing to 14 min.", "VASP, revTPSS relaxation in a fixed cell for the elastic constants, 7 runs (108 atoms, 24 k-points): from 23 min (2 steps) to 2.2 h (16 steps) on 32 vCPUs (AMD EPYC), summing to 9.9 h.", "Together these used 317 vCPU-hours."]}}